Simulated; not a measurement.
{"formula": "K2SrPaSe4", "space_group": "P2/m", "property": "relaxed structure and formation energy", "method": {"name": "r²SCAN+rVV10", "program": "dft", "known_error": "On compounds of Pa to Cm in our tests, with or without rVV10, it missed over 50 measured formation enthalpies by 0.07 to 0.08 eV per atom and 147 volumes by 2.2% on average. Its competing phases and elements may have used any of our builds. Put on one zero, their energies agreed within 0.13 meV per atom in nine of ten, but about one magnetic run in fifty ended in another state."}, "notes": ["A learned potential took the relaxation's first steps, and DFT finished it. No distortion of lower symmetry was looked for, except any that an order of spins or orbitals brings, so the crystal may be unstable against one.", "The values with spin–orbit coupling rest on a further run, with no atom moved and the spins started along c. All the others leave it out. With Pa to Cm we haven't tested the coupling's effect on the formation energy against measurement, and it can differ much between functionals and between programs.", "The hull is built from a list of measured and predicted phases of these elements, in the same method. Most of those were relaxed by a learned potential and then loosely by DFT, which in a few left the potential's cell as it was.", "In our tests the cohesive energies of Th to Cm missed by up to 1 eV per atom.", "A label such as K1 counts that element's sites, in the structure's order.", "The formation energy is relative to bcc K, fcc Sr (ferromagnetic in r²SCAN+rVV10, unlike the real metal; the moments lower that metal by about 8 meV per Sr atom), tetragonal Pa and trigonal Se.", "Our list of phases has no other structure of this formula, so none was compared.", "Few compounds of Pa have been made, so a missing competing phase is likelier than usual.", "A partly filled 5f shell has several states in r²SCAN, and a calculation can end in one that is up to 0.1 eV per atom above the lowest, with another gap and another ranking of the magnetic orders.", "The moments on protactinium are the spins alone, without the orbital moment, which opposes the spin and is usually as large or larger. The real moments on protactinium, and their order, may be quite different, or they may vanish.", "Protactinium has no stable isotope, so this crystal is radioactive.", "Its gap is called direct or indirect in the zone of the magnetic cell, which is twice as large as the crystal's primitive cell and folds its bands. r²SCAN puts the filled 5f levels of protactinium too high and the empty ones too low, so the real gap may be much wider than r²SCAN's.", "With spin–orbit coupling a gap in r²SCAN+rVV10 is usually too narrow, so it needn't be nearer the real one than the gap without.", "r²SCAN+rVV10 can choose the wrong magnetic order, or give one to a crystal that really has none."], "structure": {"cell": {"a": 7.577, "b": 4.361, "c": 7.93, "beta": 108.33}, "sites": [["K", "1a", 0, 0, 0], ["K", "1e", 0.5, 0.5, 0], ["Sr", "1f", 0, 0.5, 0.5], ["Pa", "1g", 0.5, 0, 0.5], ["Se", "2m", 0.2616, 0, 0.7143], ["Se", "2n", 0.28, 0.5, 0.2888]], "relaxed_in": "r²SCAN+rVV10", "before_relaxation": {"source": "a calculated one from the Alexandria database", "space_group": "P2/m", "cell": {"a": 7.654, "b": 4.379, "c": 8.067, "beta": 108.08}, "sites": [["K", "1a", 0, 0, 0], ["K", "1e", 0.5, 0.5, 0], ["Sr", "1f", 0, 0.5, 0.5], ["Pa", "1g", 0.5, 0, 0.5], ["Se", "2m", 0.2626, 0, 0.711], ["Se", "2n", 0.2827, 0.5, 0.2927]]}}, "values": {"formation_energy_eV_per_atom": -1.834, "energy_above_hull_meV_per_atom": 9, "cohesive_energy_eV_per_atom": 4.52, "band_gap_eV": 0.86, "gap_is_direct": true, "least_direct_gap_eV": 0.86, "density_g_per_cm3": 4.76, "volume_Å3_per_atom": 31.09, "magnetic_order": "antiferromagnetic", "kind_of_order_is_decided_in_this_method": true, "net_moment_μB_per_formula_unit": 0.0, "formation_energy_with_spin_orbit_eV_per_atom": -1.832, "band_gap_with_spin_orbit_eV": 0.7, "dimensions_of_bonding": 3, "is_polar": false, "nearest_neighbours_Å": {"Pa–Se": 2.84, "Sr–Se": 3.07, "K–Se": 3.23}, "neighbours": {"K1": "6 Se (4 at 3.38 and 2 at 3.45 Å) [KSe₆ octahedron, angles 80 to 100°]", "K2": "6 Se (2 at 3.23 and 4 at 3.25 Å) [KSe₆ octahedron, angles 79 to 101°]", "Sr": "6 Se (4 at 3.07 and 2 at 3.09 Å) [SrSe₆ octahedron, angles 82 to 98°]", "Pa": "6 Se (2 at 2.84 and 4 at 2.93 Å) [PaSe₆ octahedron, angles 84 to 96°]", "Se1": "1 Pa at 2.84 Å, 2 Sr at 3.07 Å and 3 K (2 at 3.25 and 1 at 3.45 Å)", "Se2": "2 Pa at 2.93 Å, 1 Sr at 3.09 Å and 3 K (1 at 3.23 and 2 at 3.38 Å)"}, "lowest_mixture_of_other_formulas": [{"formula": "K2PaSe3", "space_group": "C2/m", "share_of_atoms": 0.75, "formation_energy_eV_per_atom": -1.662, "structure_is_from": "Alexandria"}, {"formula": "SrSe", "space_group": "Fm-3m", "share_of_atoms": 0.25, "formation_energy_eV_per_atom": -2.388, "structure_is_from": "the Materials Project"}], "energy_above_that_mixture_meV_per_atom": 9}, "notes_on_the_results": {"notes": ["Through its 6 Se, Sr shares edges with 2 Sr and 4 Pa. Through its 6 Se, Pa shares edges with 4 Sr and 2 Pa. That count leaves out K."]}, "run_times": {"relaxation_and_ground_state": ["The learned potential PET-MAD, first guess at the structure, which DFT may not use (8 atoms): 14 s on 4 vCPUs (AMD EPYC).", "r²SCAN+rVV10 single point, 2 runs (8 atoms): 13 s (80 k-points, light settings) and 28 s (36 k-points, spin-polarised) on 4 vCPUs (Intel Xeon).", "r²SCAN+rVV10 relaxation, 3 runs (spin-polarised): from 1.9 min to 7.2 min (both of those: 16 atoms, 40 k-points, 4 steps) on 16 vCPUs (Intel Xeon), summing to 13 min.", "r²SCAN+rVV10 single point, 13 runs (spin-polarised): from 13 s (16 atoms, 48 k-points, light settings) to 3.4 min (8 atoms, 192 k-points) on 16 vCPUs, summing to 14 min.", "r²SCAN+rVV10 single point, 3 runs (8 atoms, 80 k-points, spin-polarised, light settings): 55 to 63 s each on 4 vCPUs (Intel Xeon), summing to 3.0 min.", "r²SCAN+rVV10 single point with band energies, 3 runs (16 atoms, spin-polarised): from 42 s (72 k-points, bands at 110 k-points) to 66 s (72 k-points, bands at 49 k-points) on 16 vCPUs, summing to 2.7 min.", "r²SCAN+rVV10+SOC single point with band energies, 2 runs (16 atoms, 36 k-points): 59 s (bands at 12 k-points) and 1.7 min (with a search for the band edges over many further k-points) on 16 vCPUs (Intel Xeon).", "Together these used 8.7 vCPU-hours."]}}